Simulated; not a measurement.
{"material": "Fm-3m Pt(111) on Cmcm BaPd(010)", "family": "joints between two conductors", "design": {"substrate": "BaPd", "film": "Pt", "fit": 1}, "method": "One abrupt interface between two stoichiometric slabs in vacuum, at 0 K, with the film strained to the substrate. Indices are on the axes of each space group's standard setting. Each crystal was relaxed beforehand in r²SCAN+rVV10 in VASP. The learned potential PET-MAD ranked its faces and endings, and with D3 chose the arrangement, and but for magnetic metals and some other magnets set the film's thinning and inner displacements and each slab's far face, which DFT holds as they are. r²SCAN+rVV10 in our DFT code (PAW, 480 eV, dipole correction) relaxed up to 6 Å on each side of the interface, and the same atoms of each slab alone, for up to three pairs of endings. The values are those of the pair with the highest work of separation less the cost of its two cuts, which is the potential's less what the bare slabs gain in DFT.", "check_against_measurements": {"summary": "The works were compared with published values for 30 pairs. The 6 pairs of solid elements, whose values rest on estimated surface energies, were 0.27 J/m² off (root mean square), but the 24 of a metal on a carbide, nitride or boride, mostly measured as liquid drops and then raised by 28% (the median by which the solid metals' calculated surface energies exceed their liquids' measured surface tensions), were 1.3 J/m² too high on average, and their differences hardly beat predicting none (1.15 against 1.26 J/m²). The work functions of 41 faces, nearly all of elements, were 0.31 eV off, and 0.11 eV too low on average. Works between other compounds, and the distance, are unchecked. About a fifth of the library was added after this comparison: most of its magnets, ordered alloys and semimetals, every crystal of over 24 atoms, and those with Pr, Nd or a noble gas.", "properties": {"work of separation": {"bar": "missed, with an error in a change of 1.18 J/m², against a bar of 0.45 and 1.44 for predicting no change", "least_change_taken_as_resolved": "1.45 J/m²"}, "contact potential": {"bar": "missed, with an error in a change of 0.41 eV, against a bar of 0.30 and 0.82 for predicting no change", "least_change_taken_as_resolved": "0.45 eV"}}}, "warnings": ["Nothing tests how far the two crystals would react in time, or whether this interface could be grown. Other faces, endings or oxygen contents can give very different values."], "substrate": {"formula": "BaPd", "space_group": "Cmcm", "lattice_lengths_A": [4.395, 11.812, 4.611], "face": "(010)", "cells_in_the_ending": 1, "outer_planes_before_relaxing": "Ba, Pd at 0.8 Å, Pd at 2.5 Å", "on_the_relaxed_bare_face": "each element's outermost atom lies at a depth of 0.0 Å for Ba and 1.0 Å for Pd", "bare_work_function_eV": 2.16}, "film": {"formula": "Pt", "space_group": "Fm-3m", "lattice_lengths_A": [3.935, 3.935, 3.935], "face": "(111)", "cells_in_the_ending": 1, "outer_planes_before_relaxing": "Pt, Pt at 2.3 Å", "note": "The lattice lengths are the unstrained crystal's, and the bare levels the strained film's.", "bare_work_function_eV": 5.84}, "fit": "15 cells of Pt(111) on 5 of BaPd(010), with [31-4] along [201], in 101.3 Å² and 130 atoms; the film is strained by +1.8% and −1.1% in the plane and −0.3% along its normal", "values": {"work_of_separation_J_per_m2": 2.26, "shortest_distance_across_A": 2.78, "contact_potential_eV": 3.67}, "standard_errors": {}, "definitions": {"work_of_separation_J_per_m2": "The energy to part the interface into two relaxed slabs, with the film still strained.", "shortest_distance_across_A": "The shortest distance between an atom of the substrate and one of the film.", "contact_potential_eV": "The film's work function less the substrate's, on the bare faces that join."}, "search": ["the learned potential PET-MAD, with D3's dispersion, relaxed 32 placings, and has a work of separation of 2.36 J/m² for this one", "BaPd ends, before relaxing and in one cell of its face, in Ba, Pd at 0.8 Å, Pd at 2.5 Å"], "other_endings": [], "bonding": "shortest distance across 2.78 Å (Pt–Ba, the film's atom first); contacts within 1.17 times their covalent radii and 0.7 Å of both atoms' shortest: Pt–Ba 12.8 per nm² at 2.78–3.25 Å, Pt–Pd 9.9 per nm² at 2.82–2.99 Å", "structure": {"cell_A": [[-8.789, 4.611, 0.0], [-4.395, -9.222, 0.0], [0.0, 0.0, 35.84]], "symbols": "Ba Pd Pd Ba Ba Pd Pd Ba Ba Pd Pd Ba Ba Pd Pd Ba Ba Pd Pd Ba Ba Pd Pd Ba Ba Pd Pd Ba Ba Pd Pd Ba Ba Pd Pd Ba Ba Pd Pd Ba Pt Pt Pt Pt Pt Pt Pt Pt Pt Pt Pt Pt Pt Pt Pt Pt Pt Pt Pt Pt Pt Pt Pt Pt Pt Pt Pt Pt Pt Pt Pt Pt Pt Pt Pt Pt Pt Pt Pt Pt Pt Pt Pt Pt Pt Pt Pt Pt Pt Pt Pt Pt Pt Pt Pt Pt Pt Pt Pt Pt Pt Pt Pt Pt Pt Pt Pt Pt Pt Pt Pt Pt Pt Pt Pt Pt Pt Pt Pt Pt Pt Pt Pt Pt Pt Pt Pt Pt Pt Pt", "substrate_atoms": 40, "positions_from_the_learned_potential_A": [[-6.59, -3.45, 6.56], [-8.79, -1.14, 7.54], [-8.79, -3.45, 9.04], [-6.59, -1.15, 9.88], [-8.8, -3.44, 12.52], [-6.58, -1.2, 13.18], [-6.6, -3.43, 15.27], [-4.4, -1.09, 15.46], [-6.59, 1.16, 6.56], [-8.79, 3.47, 7.54], [-8.79, 1.16, 9.04], [-10.99, -5.76, 9.88], [-8.84, 1.15, 12.45], [-10.98, -5.73, 13.14], [-6.61, 1.19, 14.85], [-8.76, -5.81, 15.44], [-2.2, -3.45, 6.56], [-4.4, -1.14, 7.54], [-4.39, -3.45, 9.04], [-2.2, -1.15, 9.88], [-4.38, -3.46, 12.5], [-2.19, -1.22, 13.18], [-2.23, -3.45, 15.5], [-8.76, 3.48, 15.44], [-6.59, -8.06, 6.56], [-8.79, -5.75, 7.54], [-4.39, 1.16, 9.04], [-6.59, -5.76, 9.88], [-4.39, 1.15, 12.39], [-6.59, -5.7, 13.16], [-6.55, -8.08, 14.82], [-4.43, -5.76, 15.45], [-10.99, -3.45, 6.56], [-4.4, -5.75, 7.54], [-4.39, -8.06, 9.04], [-10.99, -1.15, 9.88], [-4.33, -8.06, 12.45], [-10.98, -1.15, 13.29], [-10.92, -3.38, 15.53], [-8.74, -1.07, 15.48], [-4.94, -8.83, 29.28], [-5.42, -7.3, 27.0], [-8.83, 3.46, 24.76], [-4.92, -8.82, 22.52], [-5.37, -7.31, 20.21], [-2.04, 0.77, 17.61], [-4.35, -6.06, 29.28], [-4.83, -4.53, 27.0], [-3.85, -7.6, 24.76], [-4.31, -6.06, 22.52], [-4.76, -4.51, 20.24], [-5.87, -5.74, 18.03], [-3.77, -3.3, 29.28], [-4.25, -1.76, 27.0], [-3.26, -4.83, 24.76], [-3.74, -3.3, 22.51], [-4.21, -1.78, 20.24], [-5.27, -3.01, 17.83], [-7.28, 3.16, 29.28], [-12.16, -4.53, 27.0], [-6.78, 1.62, 24.76], [-7.25, 3.16, 22.52], [-12.09, -4.48, 20.33], [-8.75, 3.5, 18.2], [-11.09, -3.3, 29.28], [-11.57, -1.76, 27.0], [-10.59, -4.83, 24.76], [-11.05, -3.28, 22.52], [-11.54, -1.74, 20.24], [-3.81, -7.62, 17.89], [-10.5, -0.53, 29.28], [-2.2, -3.61, 27.0], [-10.0, -2.07, 24.76], [-10.47, -0.53, 22.52], [-2.13, -3.57, 20.28], [-3.13, -4.74, 17.95], [-9.92, 2.24, 29.28], [-1.61, -0.84, 27.0], [-9.42, 0.7, 24.76], [-9.89, 2.24, 22.55], [-1.62, -0.82, 20.27], [-2.59, -2.02, 17.9], [-5.23, 1.31, 29.28], [-5.71, 2.85, 27.0], [-4.73, -0.22, 24.76], [-5.22, 1.33, 22.54], [-5.72, 2.87, 20.23], [-6.7, 1.62, 17.62], [-9.04, -5.14, 29.28], [-9.52, -3.61, 27.0], [-8.54, -6.68, 24.76], [-9.01, -5.13, 22.52], [-9.45, -3.6, 20.23], [-10.53, -4.83, 17.89], [-8.45, -2.38, 29.28], [-8.94, -0.84, 27.0], [-7.95, -3.91, 24.76], [-8.42, -2.37, 22.51], [-8.91, -0.84, 20.22], [-10.01, -2.12, 17.96], [-7.87, 0.39, 29.28], [-8.35, 1.93, 27.0], [-7.37, -1.15, 24.76], [-7.85, 0.38, 22.51], [-8.3, 1.9, 20.28], [-9.34, 0.79, 17.92], [-6.99, -6.99, 29.28], [-7.47, -5.45, 27.0], [-2.09, 0.7, 24.76], [-6.94, -6.98, 22.53], [-7.42, -5.42, 20.3], [-8.46, -6.68, 18.13], [-6.4, -4.22, 29.28], [-6.89, -2.68, 27.0], [-5.9, -5.76, 24.76], [-6.36, -4.21, 22.52], [-6.82, -2.68, 20.26], [-7.87, -3.85, 17.83], [-5.82, -1.45, 29.28], [-6.3, 0.08, 27.0], [-5.32, -2.99, 24.76], [-5.78, -1.46, 22.53], [-6.25, 0.12, 20.3], [-7.23, -1.11, 18.04], [-3.18, -0.53, 29.28], [-3.66, 1.0, 27.0], [-2.68, -2.07, 24.76], [-3.16, -0.53, 22.52], [-3.59, 1.04, 20.34], [-4.64, -0.13, 18.13]], "relaxed_positions_A": [[-6.59, -3.45, 6.56], [-8.79, -1.14, 7.54], [-8.79, -3.45, 9.04], [-6.59, -1.15, 9.88], [-8.81, -3.44, 12.52], [-6.58, -1.19, 13.18], [-6.6, -3.43, 15.3], [-4.4, -1.08, 15.49], [-6.59, 1.16, 6.56], [-8.79, 3.47, 7.54], [-8.79, 1.16, 9.04], [-10.99, -5.76, 9.88], [-8.84, 1.15, 12.45], [-10.98, -5.77, 13.14], [-6.6, 1.17, 14.9], [-8.78, -5.81, 15.45], [-2.2, -3.45, 6.56], [-4.4, -1.14, 7.54], [-4.39, -3.45, 9.04], [-2.2, -1.15, 9.88], [-4.38, -3.46, 12.5], [-2.19, -1.19, 13.19], [-2.22, -3.46, 15.51], [-8.76, 3.49, 15.46], [-6.59, -8.06, 6.56], [-8.79, -5.75, 7.54], [-4.39, 1.16, 9.04], [-6.59, -5.76, 9.88], [-4.39, 1.15, 12.38], [-6.6, -5.73, 13.16], [-6.57, -8.07, 14.9], [-4.47, -5.76, 15.46], [-10.99, -3.45, 6.56], [-4.4, -5.75, 7.54], [-4.39, -8.06, 9.04], [-10.99, -1.15, 9.88], [-4.33, -8.07, 12.45], [-10.98, -1.15, 13.32], [-10.94, -3.36, 15.55], [-8.72, -1.06, 15.5], [-4.94, -8.82, 29.28], [-5.42, -7.28, 27.0], [-8.83, 3.48, 24.76], [-4.92, -8.82, 22.53], [-5.37, -7.31, 20.25], [-2.04, 0.74, 17.7], [-4.35, -6.05, 29.28], [-4.83, -4.51, 27.0], [-3.85, -7.59, 24.76], [-4.32, -6.06, 22.53], [-4.78, -4.51, 20.28], [-5.88, -5.74, 18.07], [-3.76, -3.28, 29.28], [-4.25, -1.75, 27.0], [-3.26, -4.82, 24.76], [-3.74, -3.29, 22.53], [-4.21, -1.78, 20.27], [-5.28, -3.01, 17.9], [-7.28, 3.17, 29.28], [-12.16, -4.51, 27.0], [-6.78, 1.63, 24.76], [-7.25, 3.16, 22.53], [-12.08, -4.48, 20.35], [-8.75, 3.52, 18.24], [-11.09, -3.28, 29.28], [-11.57, -1.75, 27.0], [-10.59, -4.82, 24.76], [-11.05, -3.27, 22.53], [-11.54, -1.73, 20.28], [-3.81, -7.6, 17.94], [-10.5, -0.52, 29.28], [-2.2, -3.59, 27.0], [-10.0, -2.05, 24.76], [-10.47, -0.52, 22.53], [-2.14, -3.58, 20.31], [-3.14, -4.76, 17.98], [-9.92, 2.25, 29.28], [-1.61, -0.83, 27.0], [-9.42, 0.71, 24.76], [-9.89, 2.25, 22.55], [-1.61, -0.82, 20.3], [-2.58, -2.02, 17.93], [-5.23, 1.33, 29.28], [-5.71, 2.86, 27.0], [-4.73, -0.21, 24.76], [-5.21, 1.34, 22.55], [-5.72, 2.87, 20.26], [-6.72, 1.63, 17.7], [-9.04, -5.13, 29.28], [-9.52, -3.59, 27.0], [-8.54, -6.67, 24.76], [-9.02, -5.13, 22.53], [-9.45, -3.61, 20.26], [-10.54, -4.83, 17.92], [-8.45, -2.36, 29.28], [-8.94, -0.83, 27.0], [-7.95, -3.9, 24.76], [-8.42, -2.37, 22.53], [-8.91, -0.85, 20.26], [-10.0, -2.1, 18.0], [-7.87, 0.41, 29.28], [-8.35, 1.94, 27.0], [-7.37, -1.13, 24.76], [-7.85, 0.38, 22.53], [-8.29, 1.89, 20.31], [-9.34, 0.78, 17.97], [-6.99, -6.97, 29.28], [-7.47, -5.44, 27.0], [-2.09, 0.71, 24.76], [-6.94, -6.97, 22.54], [-7.42, -5.41, 20.34], [-8.46, -6.68, 18.16], [-6.4, -4.21, 29.28], [-6.88, -2.67, 27.0], [-5.9, -5.74, 24.76], [-6.36, -4.2, 22.54], [-6.83, -2.68, 20.29], [-7.88, -3.84, 17.88], [-5.82, -1.44, 29.28], [-6.3, 0.1, 27.0], [-5.32, -2.98, 24.76], [-5.78, -1.45, 22.55], [-6.26, 0.12, 20.33], [-7.22, -1.1, 18.08], [-3.18, -0.52, 29.28], [-3.66, 1.02, 27.0], [-2.68, -2.05, 24.76], [-3.16, -0.53, 22.54], [-3.57, 1.03, 20.36], [-4.66, -0.12, 18.17]], "largest_force_eV_per_A": 0.015}, "run_times": ["structure search with the learned potential PET-MAD and D3 (130 atoms): 189 s on 16 vCPUs (Intel Xeon).", "r²SCAN+rVV10 relaxation of a slab in our DFT code, 2 runs (40 to 130 atoms): 77 to 1,979 s each on 16 vCPUs (AMD EPYC).", "r²SCAN+rVV10 single point of a slab in our DFT code (130 atoms): 655 s on 60 vCPUs (AMD EPYC).", "r²SCAN+rVV10 single point of a slab in our DFT code (40 atoms): 235 s on 16 vCPUs (Intel Xeon).", "r²SCAN+rVV10 relaxation of a slab in our DFT code (90 atoms): 99 s on 16 vCPUs (AMD EPYC).", "r²SCAN+rVV10 single point of a slab in our DFT code (90 atoms): 127 s on 16 vCPUs (AMD EPYC).", "a step, with no result as it stopped with an error, 2 runs: 676 to 689 s each on 16 vCPUs (Intel Xeon)."]}